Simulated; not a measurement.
{"formula": "CaScGe2", "space_group": "Amm2", "property": "optical response and colour of a metal", "method": {"name": "r²SCAN", "program": "dft", "known_error": "In our tests on 21 metals, its reflectance near 633 nm missed the measured one by 4 percentage points in the median, but by 19 to 28 in copper, TiN and AuAl₂, and in an earlier test by 38 in VN."}, "notes": ["The spectrum is that of independent particles, without local fields or spin–orbit coupling. The free electrons' damping isn't calculated, but taken as 0.1 eV. The transitions between bands are smeared by 0.1 eV, and their lifetimes, which would smooth peaks and dips, are left out.", "A reflectance is a flat surface's at normal incidence, and the colour is that of its mirror reflection in daylight. They and ε are means over polarisations. The film is free-standing and has that mean ε, and the sunlight is AM1.5G. The sphere is far smaller than the wavelength, and a value for a range is a mean over photon energy.", "The lowest plasmon is taken as the first energy at which ε₁ rises through zero with an ε₂ under 2, or under 5 if that zero is sharp. The strongest peak of energy loss can lie far higher. Over 8 eV ε₁ often grazes zero, so the plasmon can be many eV wide, and another zero could have counted. Its energy hasn't been tested against measurement."], "values": {"unscreened_plasma_energy_of_free_electrons_eV": 3.32, "least_unscreened_plasma_energy_over_polarisations_eV": 1.71, "polarisation_of_plasmon_and_onset": "along a", "lowest_plasmon_eV": 14.49, "interband_onset_eV": null, "reflectance_percent": {"450 nm": 46, "550 nm": 41, "633 nm": 38, "650 nm": 37}, "permittivity_at_633_nm": {"ε1": 9.5, "ε2": 11}, "interband_ε2": {"0.5 eV": 21, "0.75 eV": 23, "1 eV": 17, "1.25 eV": 13, "1.5 eV": 9.9, "2 eV": 11, "3 eV": 18, "5 eV": 8.5}, "colour_CIELAB": {"L*": 70, "a*": -1, "b*": -5, "C*": 6}, "sunlight_absorbed_by_an_opaque_piece_percent": 54, "daylight_through_a_10_nm_film_percent": 31, "width_of_hyperbolic_range_eV": 0.0, "absorption_of_a_small_sphere_in_water_um2_per_um3": {"400 to 700 nm": 11, "700 to 1350 nm": 8.4}, "mean_interband_ε2_from_800_to_2500_nm": 17}, "structure": {"cell": {"a": 3.853, "b": 4.249, "c": 10.546}, "sites": [["Ca", "2a", 0, 0, 0], ["Sc", "2b", 0.5, 0, 0.2727], ["Ge", "2a", 0, 0, 0.7271], ["Ge", "2b", 0.5, 0, 0.5644]], "relaxed_in": "r²SCAN", "starting_structure": "a guess, made by putting other elements into a known structure and scaling its cell"}, "ground_state": {"method": "r²SCAN", "program": "dft", "energy_above_hull_meV_per_atom": 104, "magnetic_order": "none"}, "notes_on_the_results": {"notes": ["The free electrons' plasma energy is 3.32 eV (4.8 along a, 1.7 along b and 2.7 along c). The plasmon is given for light polarised along a, where the crystal conducts best. That polarisation's ε₁ first rises through zero at 1.23 eV, but with an ε₂ of 10 that is too damped to count as a plasmon. The lowest zero that is sharp, or has little loss, is the plasmon at 14.49 eV.", "Up to 8 eV, the mean ε₂ of the transitions between bands has a local peak of 18 at 3.0 eV. For light polarised along a, the ε₂ of the transitions between bands is already over 1 at 0.3 eV, the lowest energy that is looked at, so no onset is given. A clear window, in which it stays under 1 just above the plasmon, is looked for only where the plasmon lies under 5 eV.", "At 633 nm, depending on the polarisation, it reflects 42% along a, 37% along b and 36% along c, a contrast of 6 points.", "Between 0.5 and 5 eV, a small sphere of it in water absorbs with its most prominent peak at 1.44 eV, where its cross-section for each volume is 10 μm² per μm³ and ε is 1.4 + 9.7i for the polarisation that absorbs most. By 5 eV that cross-section has risen further, to 58. The sphere's plasmon needs ε₁ near −3.5 and a small ε₂.", "From 3.38 eV to 4.69 eV, ε₁ is negative for one polarisation and positive for another, and that is the widest of several such stretches. But to count as hyperbolic it has to be larger in size than ε₂ in both, and no such range is 0.05 eV wide. Within that stretch it comes nearest at 4.33 eV, where ε is −2.8 + 10i along a, 2.6 + 9.5i along b and −0.95 + 9.4i along c."]}, "run_times": {"this_property": ["r²SCAN single point with independent-particle optics (4 atoms, 640 k-points, 160-point k-mesh for the optics, 62 bands, k·p interpolation between the k-points): 43 s on 4 vCPUs (AMD EPYC)."]}}